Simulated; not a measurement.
{"formula": "CaScCr2O8", "space_group": "I-4m2", "property": "electric field gradients and quadrupole couplings", "method": {"name": "r²SCAN+U (U = 1 eV on Cr)", "program": "dft", "known_error": "In our tests on 74 crystals, none a known magnet or with a U, 83 quadrupole couplings lay typically 10% from the measured ones, but small ones can be far off, and in four salts with nearly degenerate d orbitals Fe's Mössbauer splittings were mostly 1.6 to 3 times too large."}, "notes": ["The gradients are for atoms at rest. Vzz is the tensor's principal value of largest size. A coupling is the size of eQVzz/h, for the isotope's tabulated quadrupole moment Q (Stone, IAEA, INDC(NDS)-0833, 2021). A site's number counts its element's sites in the structure's order.", "The gradients are those of the magnetic state, whose order, uneven filling of the orbitals or slight distortion can give a site a gradient or an asymmetry that the structure's symmetry forbids. Where it makes a site's atoms differ, the largest is given. An NQR line leaves out the hyperfine field of that order, which would split it.", "The remaining notes are on the crystal's structure and ground state.", "r²SCAN+U can choose the wrong magnetic order, or give one to a crystal that really has none."], "caution": "Some of these results are doubtful; see the notes after them.", "structure": {"cell": {"a": 6.96, "c": 6.132}, "sites": [["Ca", "2a", 0, 0, 0], ["Sc", "2c", 0, 0.5, 0.25], ["Cr", "2b", 0, 0, 0.5], ["Cr", "2d", 0, 0.5, 0.75], ["O", "8i", 0.1971, 0, 0.6639], ["O", "8i", 0.3197, 0, 0.0796]], "relaxed_in": "r²SCAN+U (U = 1 eV on Cr)", "starting_structure": "a calculated one from the Alexandria database"}, "values": {"sites": {"Ca": {"Vzz_1e21_V_per_m2": 1.6, "asymmetry": 0.0, "isotope": "43Ca", "quadrupole_coupling_size_MHz": 1.58, "highest_NQR_line_MHz": 0.338}, "Sc": {"Vzz_1e21_V_per_m2": 3.64, "asymmetry": 0.0, "Vzz_axis": "along c", "isotope": "45Sc", "quadrupole_coupling_size_MHz": 19.3, "highest_NQR_line_MHz": 4.15}, "Cr1": {"Vzz_1e21_V_per_m2": -9.16, "asymmetry": 0.0, "isotope": "53Cr", "quadrupole_coupling_size_MHz": 33.2, "highest_NQR_line_MHz": 16.6}, "Cr2": {"Vzz_1e21_V_per_m2": -3.48, "asymmetry": 0.0, "isotope": "53Cr", "quadrupole_coupling_size_MHz": 12.6, "highest_NQR_line_MHz": 6.31}, "O1": {"Vzz_1e21_V_per_m2": 4.85, "asymmetry": 0.85, "isotope": "17O", "quadrupole_coupling_size_MHz": 3.0, "highest_NQR_line_MHz": 0.814}, "O2": {"Vzz_1e21_V_per_m2": 3.4, "asymmetry": 0.43, "isotope": "17O", "quadrupole_coupling_size_MHz": 2.11, "highest_NQR_line_MHz": 0.61}}}, "ground_state": {"method": "r²SCAN+U", "program": "dft", "energy_above_hull_meV_per_atom": 75, "magnetic_order": "ferromagnetic", "kind_of_order_is_decided_in_this_method": false}, "notes_on_the_results": {"notes": ["At Ca, Cr1, Cr2, O1 and O2, a coarser mesh of k-points may change the gradient by up to a quarter, or by 0.04 × 10²¹ V/m² where it is small.", "Where the asymmetry is near 1, Vzz's sign and axis say little.", "The remaining notes are on the crystal's structure and ground state.", "The magnetic order is undecided, since the lowest states are too close to rank with confidence.", "The Cr ions lie on a symmetry axis and, by a rough count from the net moment, may have their d level partly filled. Uniform strains that split it led to no clearly lower state, but no run started from a Jahn–Teller distortion that alternates from ion to ion. So r²SCAN+U could have missed a gap that needs such a distortion, or an order of the orbitals or charges.", "The electrons with a U may settle in several states, and this is the lowest that a search found in this cell.", "The ground state's Fermi level lies about 0.2 eV above a gap of about 1.7 eV, with 1 electron between them for every 12 atoms.", "The crystal comes out as a metal with its U, which suits insulators: a U favours moments, and an order of charges or orbitals that would open a gap can be missed."]}, "run_times": {"this_property": ["r²SCAN+U single point with electric field gradients, 2 runs (12 atoms, spin-polarised): 24 s (576 k-points) and 42 s (11×11×11 k-mesh) on 16 vCPUs (AMD EPYC)."]}}